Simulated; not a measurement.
{"formula": "La8Zn2Al", "space_group": "C2/m", "property": "electric field gradients and quadrupole couplings", "method": {"name": "r²SCAN", "program": "dft", "known_error": "In our tests on 74 crystals, 83 quadrupole couplings of various elements lay typically 10% from the measured ones, and within 25% four times in five, though small ones can be far off."}, "notes": ["The gradients are for atoms at rest. Vzz is the tensor's principal value of largest size. A coupling is the size of eQVzz/h, for the isotope's tabulated quadrupole moment Q (Stone, IAEA, INDC(NDS)-0833, 2021). A site's number counts its element's sites in the structure's order."], "caution": "Some of these results are doubtful; see the notes after them.", "values": {"sites": {"La1": {"Vzz_1e21_V_per_m2": -7.72, "asymmetry": 0.65, "isotope": "139La", "quadrupole_coupling_size_MHz": 38.5, "highest_NQR_line_MHz": 7.88}, "La2": {"Vzz_1e21_V_per_m2": -9.8, "asymmetry": 0.74, "isotope": "139La", "quadrupole_coupling_size_MHz": 48.8, "highest_NQR_line_MHz": 9.85}, "La3": {"Vzz_1e21_V_per_m2": -6.24, "asymmetry": 0.26, "isotope": "139La", "quadrupole_coupling_size_MHz": 31.1, "highest_NQR_line_MHz": 6.61}, "La4": {"Vzz_1e21_V_per_m2": -14.8, "asymmetry": 0.21, "isotope": "139La", "quadrupole_coupling_size_MHz": 73.9, "highest_NQR_line_MHz": 15.8}, "Zn": {"Vzz_1e21_V_per_m2": -2.7, "asymmetry": 0.23, "isotope": "67Zn", "quadrupole_coupling_size_MHz": 7.95, "highest_NQR_line_MHz": 2.36}, "Al": {"Vzz_1e21_V_per_m2": -1.45, "asymmetry": 0.58, "Vzz_axis": "at 51° to its shortest bond (to La)", "isotope": "27Al", "quadrupole_coupling_size_MHz": 5.14, "highest_NQR_line_MHz": 1.46}}}, "structure": {"cell": {"a": 18.705, "b": 5.121, "c": 7.799, "beta": 113.5}, "sites": [["La", "4i", 0.086, 0, 0.4612], ["La", "4i", 0.1745, 0, 0.9848], ["La", "4i", 0.3089, 0, 0.6934], ["La", "4i", 0.4751, 0, 0.2326], ["Zn", "4i", 0.3246, 0, 0.3178], ["Al", "2a", 0, 0, 0]], "relaxed_in": "r²SCAN", "starting_structure": "a calculated one from the Alexandria database"}, "ground_state": {"method": "r²SCAN", "program": "dft", "energy_above_hull_meV_per_atom": 31, "magnetic_order": "none"}, "notes_on_the_results": {"notes": ["By Löwdin's projections, Al's p orbital along the axis of Vzz holds 0.77 electrons, and the two across it 0.76 each on average. These counts move charge from anions to cations, so they compare only between sites with like neighbours, and to about 0.03 electron. In our tests an imbalance of under 0.2 electron followed the gradient poorly.", "At La1, La2, La3, La4 and Zn, a coarser mesh of k-points may change the gradient by up to a quarter, or by 0.04 × 10²¹ V/m² where it is small."]}, "run_times": {"this_property": ["r²SCAN single point with electric field gradients, 2 runs (11 atoms): 16 s (588 k-points) and 21 s (300 k-points) on 16 vCPUs (AMD EPYC).", "r²SCAN single point (11 atoms, 300 k-points): 27 s on 16 vCPUs (AMD EPYC).", "Together these used 17 vCPU-minutes."]}}